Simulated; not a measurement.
{"formula": "ZrTiPdIn", "space_group": "P4mm", "property": "magnetic ground state among collinear orders", "method": {"name": "r²SCAN", "program": "dft", "known_error": "On metals with no moment on V to Ni or in an f shell in our tests, it told rightly whether a magnet has a net moment or is an antiferromagnet in 4 of 7, gave moments to 7 of 18 that have no magnetic order, and made weak magnets' moments several times too large. Its competing phases and elements may have used any of our builds. Put on one zero, their energies agreed within 0.13 meV per atom in nine of ten, but about one magnetic run in fifty ended in another state."}, "notes": ["The moments are spins alone, and a site's is that within a sphere whose radius is about 0.4 of its atom's shortest bond.", "r²SCAN can give a metal moments that are too large, or that the real one lacks, and can choose the wrong order."], "caution": "Some of these results are doubtful; see the notes after them.", "structure": {"cell": {"a": 3.05, "c": 8.056}, "sites": [["Zr", "1a", 0, 0, 0], ["Ti", "1a", 0, 0, 0.4516], ["Pd", "1b", 0.5, 0.5, 0.2457], ["In", "1b", 0.5, 0.5, 0.7149]], "relaxed_in": "r²SCAN", "starting_structure": "a calculated one from the Alexandria database"}, "values": {"magnetic_order": "ferromagnetic", "kind_of_order_is_decided_in_this_method": false, "net_moment_μB_per_formula_unit": 0.75, "magnetisation_T": 0.12, "site_moments_μB": {"Zr": -0.08, "Ti": 0.68}, "spin_polarisation_at_fermi_level_percent": -9, "list_of_orders": [{"order": "parallel spins", "energy_meV_per_magnetic_atom": 0}, {"order": "spins opposed in none of the Ti–Ti pairs at 3.04 Å, none at 4.31 Å and all at 8.08 Å", "energy_meV_per_magnetic_atom": 4.4}, {"order": "spins opposed in 1/4 of the Ti–Ti pairs at 3.04 Å, half at 4.31 Å and all at 8.08 Å", "energy_meV_per_magnetic_atom": 9.4}, {"order": "spins opposed in half of the Ti–Ti pairs at 3.04 Å, all at 4.31 Å and none at 8.08 Å", "energy_meV_per_magnetic_atom": 18.8}]}, "ground_state": {"method": "r²SCAN", "program": "dft", "energy_above_hull_meV_per_atom": 105}, "notes_on_the_results": {"notes": ["By their coarse meshes of k-points, the list's energies can be several meV off.", "The polarisation is averaged over about 0.1 eV, and is negative since it favours the minority spin.", "The magnetic order is undecided, since the lowest states are too close to rank with confidence. One of them has opposed spins and no net moment, and the values are for another.", "This is the lowest state found from nine collinear starts. The list's distances and energies, per Ti, are from rougher runs with fewer k-points, on the structure relaxed from parallel spins. With the full k-points, and relaxed only where that promised a gain, the best other state of short period lies 4.4 meV per Ti higher. An order that turns over less often, as with two layers up and two down, or unevenly, as with one spin in four, lies closer to parallel spins, at +3.4 meV per Ti with the full k-points, but isn't counted as the best other state. The list leaves out further states, from +20 up."]}}